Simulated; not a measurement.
{"title": "Selective deposition: a molecule's loss from a full layer of CF₃COOH [trifluoroacetic acid] on amorphous SiO₂ with 4.1 OH per nm², by H₂ [hydrogen]", "notation": "A star marks what is bound to the surface. Where an atom or a bond is called the face's, it may be the layer's.", "scope": "Only a few sorts of loss were searched, and “the by-product” is whatever leaves the layer. No other isomer of what leaves was searched.", "series": [{"series": "Selective deposition: a molecule's loss from a layer of CF₃COOH [trifluoroacetic acid] on each surface, by H₂ [hydrogen]", "what_changes": "the surface"}, {"series": "Selective deposition: a molecule's loss from a layer of each inhibitor on amorphous SiO₂ with 4.1 OH per nm², by H₂ [hydrogen]", "what_changes": "the inhibitor"}, {"series": "Selective deposition: a molecule's loss from a layer of CF₃COOH [trifluoroacetic acid] on amorphous SiO₂ with 4.1 OH per nm², by each co-reactant", "what_changes": "the co-reactant"}], "method": {"slab": "The slab was cut from a glass that the learned potential PET-MAD-S 1.6 quenched from the melt, and that r²SCAN+rVV10 relaxed to zero stress. Its lower part is held, and the cut bonds there are capped with H or OH. That potential chose which silanols to condense, and annealed the top, and r²SCAN+rVV10 then chose among several forms. It carries a layer of C₂O₂F₃ from CF₃COOH, held by O–Si bonds, in place of some of the face's OH (CF₃COOH + OH* → C₂O₂F₃* + H₂O), with 5 in the cell, or 3.4 per nm². Learned potentials proposed that packing, and it's full by our own criterion. For each sort of loss up to three molecules were tried, from the half that the potential finds better held (or the nearest pairs, for a disulfide), and the easiest is given. A weaker one may go sooner, and the last ones later. For this record DFT relaxed all but the 34 held atoms of the slab's 126 (Si₂₉C₁₀H₇O₆₅F₁₅), in a periodic cell of 12.05 by 12.04 Å at 91° (1.45 nm²) that is 30 Å high.", "dft": "Plane-wave PAW DFT, with a cutoff of 570 eV (around which the plane waves fade out), the Γ point alone, Gaussian smearing of 0.01 eV and a dipole correction. Each gas is one molecule in a box, at the same cutoff. Structures were converged on r²SCAN+rVV10's own forces, to 0.03 eV/Å unless a doubt says otherwise, by our optimiser, in which a learned potential only chooses the next point. Each energy is then a single point with a search for lower electronic states, magnetic ones included. The values in HSE06-D3(BJ), optB88-vdW, rev-vdW-DF2 and ωB97M-V are such single points on r²SCAN+rVV10's structures, and not those methods' own minima or saddles.", "search_for_poses": "The bound state is the lowest unreacted one that the searches for reactions met, so only places near the reacting sites were tried.", "search_for_reactions": "The sorts of reaction were chosen by rule, from the molecule's groups and the face's sites. Each was searched with the potential PET-MAD (PET-MAD-S 1.6, learned from r²SCAN without spin), with D3(BJ) added, from many docked starts at a few sites of each kind, by climbing from half-made bonds and by driving them. DFT followed the likeliest paths of the likeliest sorts, going by their tops and by how firmly their products are held. A product is its own path's, and a lower one may lie at another site. A saddle has a negative curvature in DFT, and was followed down on both sides. No barrier was searched for between the gas, the bound state and a path's own start. A lower path, or another reaction altogether, may exist.", "warnings": "The optimiser's points go through the program's interface for dynamics, which can warn of a trajectory's energy whenever the search jumps to an unrelated structure. A real change of electronic state at a given structure shows against its single point, and is then listed as a doubt.", "states": "All of these are r²SCAN+rVV10's, unless a key names another method. An atom's number is its place in the cell, and a bonded neighbour is any atom within about 1.3 times the sum of the covalent radii, which at a saddle can be a mere contact. Energies count from the surface before the step, with any arriving gas far away. An imaginary wavenumber is from DFT's curvature along a direction that the optimiser's model gave, so its size is a lower limit. A slab's gap and edges are those of the whole thin slab at its k-points, surface states and underside included, so they aren't the material's own. Where a molecule has no bound empty level, its LUMO is a state of its box. The dipole is the whole cell's, and is positive where its positive end is on top. Lists of vibrations hold the other atoms still, and so can give a smaller imaginary one. Positions are those of the molecule and the atoms that hold it, with the vacuum along +z."}, "known_errors": ["This method's transition states missed our check against measurements: r²SCAN+rVV10 put 18 of 19, mostly of small molecules on silicon and metals, lower against the gas than experiments do, and was off by 0.38 eV on average (76% of their mean size, or 3.7 decades in a rate at 250 °C), and rev-vdW-DF2 by 0.30 eV (59%). A second check judged r²SCAN+rVV10's mean errors by pass marks that we fixed beforehand. Its measurements are mostly of small molecules, and its desorptions mostly of weakly bound ones, near 200 K. The 55 free-energy barriers to desorption from metals were 22% off, mostly too high, which passes, but is no better than guessing one value for all (rev-vdW-DF2 was 30% off, mostly too low, and misses). Without Au and Ag r²SCAN+rVV10's error is 32%, which would miss. The 31 on bare oxides and graphite were 18% off, which passes (rev-vdW-DF2 was 29% off, and misses). The 20 prefactors of desorption were 1.5 decades off, mostly too high, which only just passes, but is no better than guessing one value for all. The 16 free-energy barriers to a first reaction on metals were 26% off, mostly too low, which misses (rev-vdW-DF2 was 26% off, mostly too low, and misses). The 14 free-energy barriers to a layer's decomposition on metals were 51% off, mostly too high, which misses, and is no better than guessing one value for all (rev-vdW-DF2 was 50% off, and misses). The worst was four times too high, in a perfect layer that left its fragments no free site, and 3 more layers gave no value. The 10 chances that a precursor reacts at a collision were 4.2 decades off, too high in 8, which misses, and is no better than guessing one value for all (rev-vdW-DF2 was 4.0 decades off, too high in 8, and misses). About half of those references are our estimates from the dose that saturates a face, whereas the calculation is for its best site. The 12 chances that H₂ or CH₄ reacts at a collision with a metal were 1.6 decades off, too high in 12, which passes (rev-vdW-DF2 was 1.0 decades off, too high in 10, and passes). The 43 full layers' densities were 27% off, which misses. On metals the outcome was right for 42 of 43 molecules that react on heating, and 18 of 27 that leave whole, which misses. Another 5 of its slowest cases hadn't ended. No rate was checked for a precursor of Mo, Ru or Hf, on a native oxide, or for any precursor on a layer.", "Outside the rates, energies are electronic ones, extrapolated to no smearing, with no zero-point, thermal or entropy terms and no spin–orbit coupling. They hold for this slab and coverage, and the slab's size wasn't varied for this case.", "The layer is one small, perfect patch, and its neighbours' rearranging adds noise to every energy. A molecule beside a gap, a step or an earlier loss may go much sooner. One that has made further bonds to the face or to its neighbours, which this layer leaves out, may go much later.", "These are calculated steps on ideal slabs, and no forecast of whether or where a film grows, even where the methods agree. A rule that we built on such steps called 22 of 50 published cases of selective deposition rightly (44%), where always saying “no selectivity” gets 25.", "The SiO₂ slab isn't in its lowest form. The values here count from the slab as it was prepared, unless they say otherwise."], "doubts": ["This is one patch of 1.5 nm² of one glass, whose sites differ from each other and from other patches'. It has strained small rings, and hollows about 5 Å deep.", "Some of these results are doubtful; see the notes after them."], "binding": {"value": {"quantity": "adsorption energy, which is negative where it binds. With its sign turned it's the barrier to desorption, if none lies in the way of adsorption", "eV": {"r²SCAN+rVV10": -0.1, "HSE06-D3(BJ)": -0.11, "optB88-vdW": -0.17, "rev-vdW-DF2": -0.11, "ωB97M-V": -0.12}, "agreement": "The slab's 5 methods with dispersion agree on the sign, and span 0.07 eV, about a value near zero."}, "held_by": "no bond or hydrogen bond, going by distances", "shortest_distances_Å": {"its H to the face's O": 2.82}, "states": {"the surface alone": {"bonded_neighbours_Å": {"O77": "Si69 1.60, Si74 1.60", "O106": "C107 1.20"}, "bader_charges_e": {"O77": -1.67, "O106": -1.18}, "gap_eV": {"r²SCAN+rVV10": 4.98, "HSE06-D3(BJ)": 6.46}, "band_edges_from_the_vacuum_eV": {"r²SCAN+rVV10": {"highest_filled": -8.24, "lowest_empty": -3.26}, "HSE06-D3(BJ)": {"highest_filled": -9.22, "lowest_empty": -2.76}}, "dipole_e_Å": -0.95}, "the free molecule": {"bonded_neighbours_Å": {"H127": "H128 0.74", "H128": "H127 0.74"}, "bader_charges_e": {"H127": 0.0, "H128": 0.0}, "homo_lumo_gap_eV": {"r²SCAN+rVV10": 10.91, "HSE06-D3(BJ)": 11.49}}, "the bound molecule": {"bonded_neighbours_Å": {"O77": "Si69 1.60, Si74 1.60", "O106": "C107 1.20", "H127": "H128 0.74", "H128": "H127 0.74"}, "bader_charges_e": {"O77": -1.67, "O106": -1.18, "H127": 0.01, "H128": 0.0, "sum over the atoms from the gas": 0.01}, "gap_eV": {"r²SCAN+rVV10": 4.99, "HSE06-D3(BJ)": 6.47}, "dipole_e_Å": -0.94}}, "vibrations": {"method": "r²SCAN+rVV10, harmonic, with imaginary wavenumbers written as negative", "moving_atoms": "H2", "zero_point_energy_less_the_reactants_eV": 0.05, "wavenumbers_per_cm": [4387, 231, 205, 179, 138, 86]}, "positions_Å": "Si69 18.11 -0.65 14.38; Si74 19.37 1.96 14.77; O77 18.19 0.88 14.85; O106 13.82 5.06 15.54; C107 12.88 4.83 16.23; H127 15.56 2.97 14.81; H128 15.71 2.25 14.92"}, "reactions": [{"sort": "the group's replacement by the co-reactant", "equation": "C₂F₃O₂* + H₂ → CF₃COOH + H*", "reacting_bonds": {"where_the_path's_search_began": "at a Si atom bonded to four O, for the second molecule that was tried", "bonds_to_form": ["H128–O120", "H127–Si71"], "bonds_to_break": ["H127–H128", "O122–Si71"]}, "outcome": "One saddle was found on the path.", "values": [{"quantity": "barrier, from the bound molecule to the highest saddle", "eV": {"r²SCAN+rVV10": 1.86, "HSE06-D3(BJ)": 1.87, "optB88-vdW": 1.97, "rev-vdW-DF2": 1.81, "ωB97M-V": 2.1}, "agreement": "The slab's 5 methods with dispersion span 0.29 eV, or 16% of r²SCAN+rVV10's value."}, {"quantity": "energy of the highest saddle, from the reactants apart", "eV": {"r²SCAN+rVV10": 1.77, "HSE06-D3(BJ)": 1.76, "optB88-vdW": 1.8, "rev-vdW-DF2": 1.7, "ωB97M-V": 1.98}, "agreement": "The slab's 5 methods with dispersion agree on the sign, and span 0.28 eV, or 16% of r²SCAN+rVV10's value."}, {"quantity": "reaction energy with all the products on the surface, from the reactants apart", "eV": {"r²SCAN+rVV10": 0.54, "HSE06-D3(BJ)": 0.51, "optB88-vdW": 0.56, "rev-vdW-DF2": 0.51, "ωB97M-V": 0.55}, "agreement": "The slab's 5 methods with dispersion agree on the sign, and span 0.05 eV, or 9% of r²SCAN+rVV10's value."}, {"quantity": "reaction energy with the by-product in the gas, from the reactants apart", "eV": {"r²SCAN+rVV10": 1.09, "HSE06-D3(BJ)": 0.84, "optB88-vdW": 1.1, "rev-vdW-DF2": 0.88, "ωB97M-V": 1.04}, "agreement": "The slab's 5 methods with dispersion agree on the sign, and span 0.26 eV, or 24% of r²SCAN+rVV10's value."}, {"quantity": "desorption energy of the by-product, which includes the surface's relaxation afterwards, with no barrier searched for", "eV": {"r²SCAN+rVV10": 0.55, "HSE06-D3(BJ)": 0.34, "optB88-vdW": 0.53, "rev-vdW-DF2": 0.37, "ωB97M-V": 0.49}, "agreement": "The slab's 5 methods with dispersion agree on the sign, and span 0.21 eV, or 38% of r²SCAN+rVV10's value."}], "states": [{"state": "the path's start", "is": "a minimum", "energy_eV": -0.1, "lengths_Å": {"H128–O120": 3.12, "H127–Si71": 5.8, "H127–H128": 0.74, "O122–Si71": 1.66}, "bonded_neighbours_Å": {"Si71": "O65 1.60, O78 1.62, O66 1.62, O122 1.66", "O120": "C121 1.20", "O122": "C121 1.33, Si71 1.66", "H127": "H128 0.74", "H128": "H127 0.74"}, "bader_charges_e": {"Si71": 3.35, "O120": -1.2, "O122": -1.4, "H127": 0.01, "H128": 0.0, "sum over the atoms from the gas": 0.01}, "gap_eV": {"r²SCAN+rVV10": 4.99, "HSE06-D3(BJ)": 6.47}, "dipole_e_Å": -0.94}, {"state": "the saddle", "is": "a saddle", "energy_eV": 1.77, "lengths_Å": {"H128–O120": 1.21, "H127–Si71": 1.65, "H127–H128": 0.99, "O122–Si71": 1.85}, "angles_deg": {"H127–H128–O120": 158, "H128–H127–Si71": 112, "O122–Si71–H127": 83}, "imaginary_wavenumber_per_cm": 734, "bonded_neighbours_Å": {"Si71": "O65 1.64, O66 1.64, O78 1.66, O122 1.85, H127 1.65", "O120": "H128 1.21, C121 1.25", "O122": "C121 1.27, Si71 1.85", "H127": "H128 0.99, Si71 1.65", "H128": "H127 0.99, O120 1.21"}, "bader_charges_e": {"Si71": 3.29, "O120": -1.14, "O122": -1.32, "H127": -0.54, "H128": 0.47}, "gap_eV": {"r²SCAN+rVV10": 4.7, "HSE06-D3(BJ)": 6.03}, "dipole_e_Å": -0.76}, {"state": "the path's end", "is": "a minimum", "energy_eV": 0.54, "lengths_Å": {"H128–O120": 0.98, "H127–Si71": 1.46, "H127–H128": 3.17, "O122–Si71": 4.34}, "bonded_neighbours_Å": {"Si71": "H127 1.46, O65 1.62, O78 1.63, O66 1.64", "O120": "H128 0.98, C121 1.32", "O122": "C121 1.20", "H127": "Si71 1.46", "H128": "O120 0.98"}, "bader_charges_e": {"Si71": 3.24, "O120": -1.17, "O122": -1.2, "H127": -0.69, "H128": 0.64}, "gap_eV": {"r²SCAN+rVV10": 4.68, "HSE06-D3(BJ)": 6.12}, "dipole_e_Å": -0.97}, {"state": "the surface after the step", "is": "a minimum", "lengths_Å": {"H127–Si71": 1.46}, "bonded_neighbours_Å": {"Si71": "H127 1.46, O65 1.61, O78 1.64, O66 1.64", "H127": "Si71 1.46"}, "bader_charges_e": {"Si71": 3.24, "H127": -0.68}, "gap_eV": {"r²SCAN+rVV10": 5.02, "HSE06-D3(BJ)": 6.5}, "band_edges_from_the_vacuum_eV": {"r²SCAN+rVV10": {"highest_filled": -8.19, "lowest_empty": -3.16}, "HSE06-D3(BJ)": {"highest_filled": -9.16, "lowest_empty": -2.66}}, "dipole_e_Å": -0.89}, {"state": "the leaving gas", "is": "a molecule of C₂HO₂F₃", "lengths_Å": {"H128–O120": 0.97}, "bonded_neighbours_Å": {"O120": "H128 0.97, C121 1.34", "O122": "C121 1.19", "H128": "O120 0.97"}, "bader_charges_e": {"O120": -1.14, "O122": -1.18, "H128": 0.61}, "homo_lumo_gap_eV": {"r²SCAN+rVV10": 5.75, "HSE06-D3(BJ)": 7.22}}], "vibrations_at_its_top": {"method": "r²SCAN+rVV10, harmonic, with imaginary wavenumbers written as negative", "moving_atoms": "C2H2F3O3Si", "zero_point_energy_less_the_reactants_eV": 0.15, "wavenumbers_per_cm": [1969, 1787, 1609, 1504, 1402, 1225, 1189, 1162, 1156, 1071, 879, 807, 763, 740, 692, 616, 603, 522, 509, 458, 421, 362, 330, 307, 280, 202, 180, 137, 92, 70, 62, 33, -734]}, "positions_Å": {"the saddle": "O65 10.64 1.83 13.40; O66 10.59 -0.80 13.90; Si71 10.39 0.69 14.55; O78 8.81 1.12 14.85; O120 12.58 -0.25 16.46; C121 11.46 -0.05 16.99; O122 10.41 0.24 16.35; C123 11.40 -0.08 18.54; F124 10.20 0.29 18.98; F125 11.69 -1.30 18.98; F126 12.32 0.77 19.02; H127 11.97 1.03 14.84; H128 12.39 0.37 15.45", "the surface after the step": "O65 10.72 1.88 13.40; O66 10.52 -0.72 13.86; Si71 10.28 0.78 14.50; O78 8.73 1.13 14.87; H127 11.10 0.92 15.70"}}], "rates": {"about": "Rates are by transition-state theory, from each named method's energies on r²SCAN+rVV10's structures, with a value for each temperature. The spread is the range of the methods' logarithms. rev-vdW-DF2 and optB88-vdW are close kin, so their agreement shows little. Gases are ideal, with their translation, rigid rotation, symmetry number and spin. Calculated vibrations are r²SCAN+rVV10's harmonic ones, of the whole molecule and of the surface's light atoms that it engages. A small imaginary one counts as real, and any under 50 cm⁻¹ is raised to that. Every site is taken to cover 0.2 nm², to match the calculated one, to ignore its neighbours and to trap each molecule that strikes it while it's empty. Desorption follows from that by detailed balance. “At once” marks a constant over kT/h, about 10¹³ s⁻¹, where this theory fails and no spread is given. A reaction's rate is how fast an unreacted site is converted for good, if that were its only reaction. A layer's group that leaves as a molecule counts as lost only once it's in the gas. The rate includes the wait for a molecule, so it can't exceed the collisions, and methods that all reach that limit may still differ on the barrier. Tunnelling, other conformers and a weakly bound molecule's free gliding are left out, so the spread isn't the whole error. These are single steps on an ideal face, and not rates of growth.", "celsius": [150, 250, 350, 450], "gas_pressure_Pa": 10, "log10_collisions_with_a_site_per_second": [5.3, 5.2, 5.2, 5.1], "the_whole_molecule": {"vibrations": "calculated", "entropy_of_adsorption_J_per_mol_K_at_250_C_and_1_bar": -70, "desorption": {"log10_prefactor_per_second_at_250_C": 12.7, "arrhenius_activation_energy_eV_at_250_C": {"r²SCAN+rVV10": 0.01, "rev-vdW-DF2": 0.02, "optB88-vdW": 0.07, "HSE06-D3(BJ)": 0.02, "ωB97M-V": 0.02}, "log10_rate_constant_per_second": {"r²SCAN+rVV10": [12.6, 12.6, 12.6, 12.6], "rev-vdW-DF2": [12.4, 12.5, 12.5, 12.5], "optB88-vdW": [11.8, 11.9, 12.0, 12.1], "HSE06-D3(BJ)": [12.4, 12.5, 12.5, 12.5], "ωB97M-V": [12.3, 12.4, 12.5, 12.5], "spread": [0.8, 0.7, 0.6, 0.5]}}, "log10_share_of_sites_taken_if_it_did_not_react": {"r²SCAN+rVV10": [-7.3, -7.4, -7.4, -7.4], "rev-vdW-DF2": [-7.1, -7.3, -7.3, -7.3], "optB88-vdW": [-6.5, -6.7, -6.9, -7.0], "HSE06-D3(BJ)": [-7.2, -7.3, -7.3, -7.4], "ωB97M-V": [-7.1, -7.2, -7.3, -7.3], "spread": [0.8, 0.7, 0.5, 0.4]}}, "reactions": [{"equation": "C₂F₃O₂* + H₂ → CF₃COOH + H*", "vibrations": "calculated", "over_its_transition_state_from_the_bound_molecule": {"log10_prefactor_per_second_at_250_C": 9.5, "arrhenius_activation_energy_eV_at_250_C": {"r²SCAN+rVV10": 1.86, "rev-vdW-DF2": 1.81, "optB88-vdW": 1.97, "HSE06-D3(BJ)": 1.86, "ωB97M-V": 2.1}, "log10_rate_constant_per_second": {"r²SCAN+rVV10": [-12.7, -8.4, -5.5, -3.5], "rev-vdW-DF2": [-12.1, -7.9, -5.1, -3.1], "optB88-vdW": [-13.9, -9.4, -6.4, -4.2], "HSE06-D3(BJ)": [-12.7, -8.4, -5.6, -3.5], "ωB97M-V": [-15.5, -10.7, -7.4, -5.1], "spread": [3.4, 2.8, 2.3, 2.0]}}, "log10_reverse_rate_constant_per_second": {"r²SCAN+rVV10": [-1.5, 1.0, 2.7, 4.0], "rev-vdW-DF2": [-1.1, 1.3, 3.0, 4.2], "optB88-vdW": [-1.7, 0.9, 2.6, 3.9], "HSE06-D3(BJ)": [-1.8, 0.7, 2.5, 3.8], "ωB97M-V": [-4.0, -1.0, 1.0, 2.5], "spread": [2.9, 2.3, 2.0, 1.7]}, "desorption_of_its_by_product": {"log10_prefactor_per_second_at_250_C": 17.1, "arrhenius_activation_energy_eV_at_250_C": {"r²SCAN+rVV10": 0.44, "optB88-vdW": 0.42}, "log10_rate_constant_per_second": {"r²SCAN+rVV10": [11.8, 12.8, "at once", "at once"], "rev-vdW-DF2": ["at once", "at once", "at once", "at once"], "optB88-vdW": [12.0, 13.0, "at once", "at once"], "HSE06-D3(BJ)": ["at once", "at once", "at once", "at once"], "ωB97M-V": [12.5, "at once", "at once", "at once"]}}, "log10_chance_that_a_colliding_molecule_reacts_before_it_leaves": {"r²SCAN+rVV10": [-25.2, -21.0, -18.1, -16.1], "rev-vdW-DF2": [-24.5, -20.4, -17.6, -15.6], "optB88-vdW": [-25.7, -21.3, -18.4, -16.3], "HSE06-D3(BJ)": [-25.1, -20.9, -18.1, -16.0], "ωB97M-V": [-27.8, -23.1, -19.9, -17.6], "spread": [3.3, 2.7, 2.3, 2.0]}, "log10_rate_per_site_per_second": {"r²SCAN+rVV10": [-20.0, -15.8, -13.0, -10.9], "rev-vdW-DF2": [-19.2, -15.2, -12.4, -10.5], "optB88-vdW": [-20.4, -16.1, -13.3, -11.2], "HSE06-D3(BJ)": [-19.9, -15.7, -12.9, -10.9], "ωB97M-V": [-22.6, -17.9, -14.7, -12.4], "spread": [3.4, 2.7, 2.3, 1.9]}}]}, "notes_on_the_results": {"doubts": ["The layer is crowded, in that its weakest molecule gains 0.3 eV less than a lone one in r²SCAN+rVV10. Any one molecule's loss can relieve that, so a fast loss may only thin the layer."]}, "run_times": ["r²SCAN+rVV10 relaxation, with the learned potential PET-MAD choosing the steps, 5 runs (120 to 128 atoms): 97 to 391 s each on 16 vCPUs (AMD EPYC, Intel Xeon).", "r²SCAN+rVV10 single point, with a search for lower electronic states, 8 runs (120 to 128 atoms): 60 to 276 s each on 16 vCPUs (AMD EPYC, Intel Xeon).", "r²SCAN+rVV10 relaxation of a molecule in the DFT code, with the learned potential PET-MAD choosing the steps, 2 runs (2 to 8 atoms): 11 to 54 s each on 8 vCPUs (AMD EPYC, Intel Xeon).", "r²SCAN+rVV10 single point of a molecule in the DFT code, with a search for lower electronic states, 2 runs (2 to 8 atoms): 14 to 62 s each on 8 vCPUs (AMD EPYC, Intel Xeon).", "search for the step's paths with the learned potential PET-MAD and D3(BJ) (128 atoms): 3,641 s on 32 vCPUs (AMD EPYC).", "r²SCAN+rVV10 search for saddles and their ends in the DFT code, with the learned potential PET-MAD choosing the steps (128 atoms): 3,419 s on 16 vCPUs (Intel Xeon).", "anneals by molecular dynamics, and relaxations with a learned potential, and not DFT (120 atoms): 44 s on one shared H100.", "rev-vdW-DF2 single point of a molecule in the DFT code, with a search for lower electronic states, 2 runs (2 to 8 atoms): 11 to 20 s each on 8 vCPUs (AMD EPYC).", "optB88-vdW single point of a molecule in the DFT code, with a search for lower electronic states, 2 runs (2 to 8 atoms): 9 to 19 s each on 8 vCPUs (AMD EPYC).", "HSE06-D3(BJ) single point of a molecule in the DFT code, with a search for lower electronic states, 2 runs (2 to 8 atoms): 13 to 24 s each on 8 vCPUs (AMD EPYC).", "ωB97M-V single point of a molecule in the DFT code, with a search for lower electronic states, 2 runs (2 to 8 atoms): 33 to 62 s each on 8 vCPUs (AMD EPYC).", "rev-vdW-DF2 single point, with a search for lower electronic states (126 atoms): 126 s on 16 vCPUs (AMD EPYC).", "optB88-vdW single point, with a search for lower electronic states (126 atoms): 51 s on 16 vCPUs (AMD EPYC).", "HSE06-D3(BJ) single point, with a search for lower electronic states (126 atoms): 809 s on 16 vCPUs (Intel Xeon).", "ωB97M-V single point, with a search for lower electronic states (126 atoms): 939 s on 16 vCPUs (Intel Xeon).", "rev-vdW-DF2 single points on 4 structures in the DFT code, with a search for lower electronic states (128 atoms): 443 s on 16 vCPUs (Intel Xeon).", "optB88-vdW single points on 4 structures in the DFT code, with a search for lower electronic states (128 atoms): 547 s on 16 vCPUs (Intel Xeon).", "HSE06-D3(BJ) single points on 4 structures in the DFT code, with a search for lower electronic states (128 atoms): 1,254 s on 16 vCPUs (AMD EPYC).", "ωB97M-V single points on 4 structures in the DFT code, with a search for lower electronic states (128 atoms): 6,723 s on 16 vCPUs (Intel Xeon).", "r²SCAN+rVV10 force constants by finite differences in the DFT code, 7 runs (120 to 128 atoms): 190 to 1,564 s each on 16 vCPUs (AMD EPYC, Intel Xeon).", "r²SCAN+rVV10 force constants by finite differences in the DFT code, 2 runs (2 to 8 atoms): 23 to 479 s each on 8 vCPUs (AMD EPYC, Intel Xeon)."]}